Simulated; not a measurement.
{"material": "amorphous SiO₂/largely crystalline HfO₂ with an oxide layer of 75% Ge and 25% Al", "family": "dipole layers between amorphous silica and largely crystalline hafnia", "design": {"dopant": "Ge", "codopant": "Al", "share": 25}, "added_cations_1e14_per_cm2": {"Al": 1.81, "Ge": 5.44}, "method": "Learned potentials made this structure. NEP89 quenched the two films, and PET-MAD relaxed them, and then, with every mass set to 25 u, melted the middle of the stack at 5000 K, held it at 3200 K for 4.5 ps, cooled it to 1400 K in 9 ps and then to 100 K, and relaxed it. r²SCAN at 500 eV (PAW, Γ point, dipole correction) then relaxed it for up to 12 steps, towards 0.12 eV/Å. Atoms tagged 0 stayed where the potentials put them, and those tagged 2 moved as one body. The undoped stacks' and crystalline oxides' values were calculated beforehand in the DFT code, with the same PAW files. A threshold shift is the vacuum step of a blank, which is the same stack with a layer of HfO₂, less this stack's.", "check_against_measurements": "This method missed its check: for six elements, differences between mean shifts were 0.32 V off, where 0.25 was allowed and predicting no change gives 0.44. That supports a large change's direction, and not its size. The other quantities are unchecked. Measured with Al alone, in other stacks: +40 mV for each 10¹⁴/cm² (Suarez-Segovia et al., IEEE Electron Device Letters), and +0.12 V for 0.56 nm of its oxide (Zheng et al., IEEE Transactions on Electron Devices, 2022). No measured shift was compared for Ge.", "limits": "There is no silicon channel, gate metal or fixed charge, and the layer was put at the interface by hand. The potentials have no explicit long-range electrostatics. PET-MAD's energies favour large dipoles more than r²SCAN's do, so it probably exaggerates differences between layers. The slab's free faces can set its gap. The melt's height is fixed by an assumed volume for each oxide, which the added thickness mostly repeats.", "note": "This is one small glass. Its step scatters from glass to glass by 0.6 to 1.2 V, depending on the layer, so only the mean of many is a prediction. A state's shares are as the DFT code divides it among the atoms, and another division would give other shares.", "zero_of_the_shifts": "The blank only adds HfO₂ to HfO₂, which should shift nothing, yet its vacuum step lies 0.26 ± 0.05 V from that of the stack with no layer, for an unknown cause. So the zero of these shifts is unsure by about that much, and those from the blank were mostly more negative than the measured ones.", "threshold_shift_of_all_cells_V": {"mean": 0.017, "standard_error": 0.077, "cells": 126, "mean_from_the_stack_with_no_layer": 0.277}, "r2SCAN": {"vacuum_step_hafnia_less_silica_eV": -1.374, "slab_gap_eV": 3.938, "highest_filled_state_shares": {"O": 0.95, "Si": 0.0, "Hf": 0.03, "Ge": 0.0, "Al": 0.01}, "lowest_empty_state_shares": {"O": 0.47, "Si": 0.01, "Hf": 0.43, "Ge": 0.08, "Al": 0.01}, "threshold_shift_V": -0.322, "largest_force_left_eV_per_angstrom": 0.083, "dopants": {"Al": {"effective_coordination_number": 4.41, "oxygen_bond_angstrom": 1.827, "share_of_its_oxygens_on_Si": 0.0, "share_of_its_oxygens_on_Hf": 0.88}, "Ge": {"effective_coordination_number": 4.0, "oxygen_bond_angstrom": 1.767, "share_of_its_oxygens_on_Si": 0.23, "share_of_its_oxygens_on_Hf": 0.73}}, "Si_O_Si_bridges": 44, "oxygens_on_one_Si": 8, "O_O_bonds": 0}, "structure_from_the_learned_potentials": {"cell_angstrom": [10.5, 10.5, 29.0], "elements": "O O O O O Si Si O O O O O O O Si O O Si O O O Si Si Si Si O O Si O O O Si O Si O O O O O O O Si O O O Si O Si O O Si Si O O Si O Si O O Si Si O O O Si O Si O O Si O Si O O O O Hf Hf O Hf Hf O O O O O O O O Hf O O Hf Hf O Hf O Hf Hf O O O Hf O Hf Hf O Hf O Hf O O O O Hf O Hf Hf O Hf O Hf O Hf O O O O O O O O O O O O O O O Hf Hf Hf O O O Ge O Ge O Ge O Ge O Al Ge O O Al O Ge O O O O O O O", "tags": "00010000110000011110000101110100111110010010011010111110110100111001111021121221221111122221212221111121122211212212122211121112221211222121211211111111111111111111111", "positions_angstrom": [[8.595, 2.858, 5.225], [7.49, 2.323, 7.536], [4.572, 2.184, 7.82], [5.279, 9.275, 17.777], [8.938, 7.068, 8.477], [7.246, 3.088, 6.126], [4.482, 1.883, 6.231], [7.182, 4.684, 6.409], [7.985, 6.37, 19.651], [4.929, 0.072, 9.356], [0.291, 10.341, 7.89], [3.583, 8.041, 5.773], [9.866, 8.601, 6.184], [5.073, 6.066, 6.338], [10.054, 2.414, 5.828], [9.993, 4.625, 11.566], [1.891, 5.529, 12.083], [4.868, 1.689, 9.294], [3.693, 2.145, 10.319], [5.875, 2.416, 5.547], [7.478, 7.368, 6.375], [3.532, 6.531, 6.378], [8.811, 2.454, 8.458], [3.305, 5.809, 16.924], [6.568, 6.095, 6.912], [8.807, 3.745, 9.386], [2.51, 10.04, 10.394], [3.914, 2.171, 11.927], [2.935, 6.519, 7.898], [3.401, 4.95, 10.002], [10.207, 0.818, 5.49], [3.209, 9.513, 6.361], [3.721, 3.718, 12.384], [10.255, 8.812, 11.669], [0.876, 9.726, 12.418], [2.905, 1.041, 12.564], [9.057, 1.162, 9.373], [2.65, 5.409, 5.564], [6.499, 6.269, 8.533], [6.245, 2.297, 9.88], [4.184, 0.282, 5.986], [2.167, 3.931, 6.105], [0.976, 5.717, 9.608], [8.343, 9.506, 8.002], [10.048, 2.59, 7.438], [7.675, 6.816, 9.56], [5.451, 1.74, 12.285], [9.527, 10.202, 8.9], [7.812, 5.662, 10.705], [0.786, 3.398, 5.401], [3.39, 5.13, 11.63], [2.421, 10.069, 12.02], [9.966, 9.394, 10.212], [4.347, 8.204, 10.215], [0.576, 5.77, 11.191], [2.064, 4.099, 7.739], [3.722, 9.498, 9.447], [3.323, 8.83, 12.548], [1.741, 9.798, 5.766], [8.567, 4.241, 10.894], [8.673, 8.107, 7.208], [3.147, 9.31, 7.963], [0.037, 7.246, 11.568], [4.379, 6.351, 12.068], [4.5, 7.954, 11.83], [3.262, 2.797, 5.7], [2.335, 5.307, 8.81], [7.444, 8.177, 10.418], [7.357, 0.336, 11.12], [6.793, 1.838, 11.346], [8.944, 9.027, 12.679], [0.245, 10.005, 6.3], [3.936, 2.764, 23.708], [7.964, 1.408, 15.94], [10.082, 2.808, 20.135], [1.494, 2.763, 23.769], [9.696, 0.959, 19.459], [2.644, 4.512, 23.343], [9.144, 8.012, 21.754], [1.164, 1.831, 16.175], [0.055, 6.262, 22.244], [9.184, 9.768, 23.704], [0.627, 4.587, 18.439], [2.578, 6.808, 19.807], [5.849, 8.585, 12.51], [5.11, 9.618, 20.215], [7.864, 1.487, 18.879], [9.184, 2.767, 23.707], [6.742, 2.765, 23.761], [2.643, 1.012, 23.342], [6.424, 1.015, 21.943], [0.094, 1.328, 17.769], [7.89, 4.514, 23.336], [2.11, 4.798, 19.741], [1.494, 9.761, 23.767], [0.057, 2.764, 22.238], [9.146, 1.021, 21.751], [0.097, 5.226, 16.533], [6.141, 0.306, 18.965], [0.166, 6.112, 20.205], [3.464, 2.463, 16.287], [0.202, 9.778, 20.098], [2.643, 8.011, 23.344], [3.681, 0.63, 18.656], [9.383, 10.127, 14.735], [5.305, 6.265, 22.234], [6.419, 4.515, 21.944], [7.89, 8.014, 23.336], [2.252, 8.688, 18.166], [5.136, 8.466, 15.909], [3.896, 1.015, 21.757], [4.488, 6.89, 17.429], [6.743, 6.265, 23.76], [3.936, 9.767, 23.714], [0.898, 7.979, 19.478], [3.895, 8.018, 21.757], [4.112, 8.104, 19.251], [7.893, 1.015, 23.334], [1.172, 1.014, 21.953], [0.059, 9.762, 22.238], [0.344, 9.094, 15.558], [9.27, 4.607, 19.538], [5.283, 2.268, 20.068], [5.306, 2.764, 22.235], [9.924, 7.708, 18.162], [2.342, 2.815, 20.078], [8.939, 4.222, 17.403], [1.17, 4.515, 21.957], [1.496, 6.262, 23.775], [3.939, 6.265, 23.711], [7.261, 7.12, 17.47], [6.744, 9.765, 23.762], [7.276, 4.02, 19.225], [5.973, 4.226, 16.998], [9.141, 4.52, 21.752], [3.892, 4.518, 21.754], [9.184, 6.264, 23.716], [5.848, 2.751, 14.788], [1.172, 8.009, 21.955], [7.464, 2.797, 17.386], [5.305, 9.765, 22.238], [6.272, 5.602, 18.582], [7.455, 0.248, 13.692], [6.421, 8.015, 21.945], [1.804, 6.361, 16.703], [8.301, 7.888, 18.786], [8.048, 9.033, 15.822], [7.894, 7.296, 15.732], [9.23, 6.273, 15.438], [4.722, 3.6, 15.858], [5.236, 6.525, 19.969], [7.309, 9.27, 11.852], [3.865, 5.091, 15.551], [4.077, 0.858, 16.844], [3.634, 1.713, 19.988], [0.028, 1.206, 14.768], [5.731, 1.535, 17.404], [1.931, 9.021, 16.329], [3.308, 8.304, 15.488], [6.532, 1.078, 14.911], [3.394, 4.758, 18.189], [0.875, 3.739, 15.665], [5.16, 0.042, 15.424], [2.472, 0.228, 16.313], [7.812, 3.059, 11.747], [6.326, 7.122, 14.996], [7.873, 9.517, 19.158]]}, "structure_after_r2SCAN": {"cell_angstrom": [10.5, 10.5, 29.0], "elements": "O O O O O Si Si O O O O O O O Si O O Si O O O Si Si Si Si O O Si O O O Si O Si O O O O O O O Si O O O Si O Si O O Si Si O O Si O Si O O Si Si O O O Si O Si O O Si O Si O O O O Hf Hf O Hf Hf O O O O O O O O Hf O O Hf Hf O Hf O Hf Hf O O O Hf O Hf Hf O Hf O Hf O O O O Hf O Hf Hf O Hf O Hf O Hf O O O O O O O O O O O O O O O Hf Hf Hf O O O Ge O Ge O Ge O Ge O Al Ge O O Al O Ge O O O O O O O", "tags": "00010000110000011110000101110100111110010010011010111110110100111001111021121221221111122221212221111121122211212212122211121112221211222121211211111111111111111111111", "positions_angstrom": [[8.595, 2.858, 5.225], [7.49, 2.323, 7.536], [4.572, 2.184, 7.82], [4.608, 8.56, 17.734], [8.938, 7.068, 8.477], [7.246, 3.088, 6.126], [4.482, 1.883, 6.231], [7.182, 4.684, 6.409], [7.397, 5.593, 19.568], [4.964, 0.007, 9.345], [0.291, 10.341, 7.89], [3.583, 8.041, 5.773], [9.866, 8.601, 6.184], [5.073, 6.066, 6.338], [10.054, 2.414, 5.828], [9.962, 4.617, 11.551], [1.848, 5.43, 12.076], [4.886, 1.627, 9.272], [3.709, 2.067, 10.296], [5.875, 2.416, 5.547], [7.478, 7.368, 6.375], [3.532, 6.531, 6.378], [8.811, 2.454, 8.458], [2.744, 5.002, 16.927], [6.568, 6.095, 6.912], [8.789, 3.757, 9.369], [2.541, 9.994, 10.388], [3.924, 2.083, 11.903], [2.935, 6.519, 7.898], [3.375, 4.876, 9.989], [10.207, 0.818, 5.49], [3.209, 9.513, 6.361], [3.676, 3.613, 12.368], [10.248, 8.788, 11.667], [0.904, 9.652, 12.405], [2.954, 0.936, 12.565], [9.053, 1.163, 9.372], [2.65, 5.409, 5.564], [6.499, 6.269, 8.533], [6.276, 2.224, 9.836], [4.184, 0.282, 5.986], [2.167, 3.931, 6.105], [0.975, 5.719, 9.598], [8.343, 9.506, 8.002], [10.048, 2.59, 7.438], [7.665, 6.845, 9.561], [5.473, 1.7, 12.228], [9.527, 10.202, 8.9], [7.795, 5.68, 10.698], [0.786, 3.398, 5.401], [3.336, 5.016, 11.618], [2.439, 9.979, 12.008], [9.966, 9.406, 10.223], [4.309, 8.106, 10.163], [0.558, 5.746, 11.175], [2.064, 4.099, 7.739], [3.739, 9.447, 9.437], [3.339, 8.73, 12.52], [1.741, 9.798, 5.766], [8.539, 4.253, 10.873], [8.673, 8.107, 7.208], [3.147, 9.31, 7.963], [0.049, 7.226, 11.543], [4.32, 6.226, 12.047], [4.462, 7.808, 11.766], [3.262, 2.797, 5.7], [2.335, 5.307, 8.81], [7.453, 8.219, 10.394], [7.442, 0.326, 11.23], [6.817, 1.813, 11.311], [8.92, 8.895, 12.674], [0.245, 10.005, 6.3], [3.331, 2.02, 23.702], [7.466, 0.563, 15.977], [9.532, 2.077, 20.134], [0.889, 2.019, 23.762], [9.181, 0.236, 19.468], [2.038, 3.768, 23.337], [8.538, 7.268, 21.748], [0.745, 1.063, 16.24], [-0.55, 5.518, 22.238], [8.579, 9.024, 23.698], [0.056, 3.866, 18.442], [1.978, 6.046, 19.822], [5.855, 8.282, 12.414], [4.511, 8.856, 20.205], [7.337, 0.68, 18.891], [8.578, 2.023, 23.701], [6.137, 2.021, 23.755], [2.037, 0.268, 23.336], [5.818, 0.271, 21.937], [-0.404, 0.565, 17.791], [7.284, 3.77, 23.329], [1.533, 4.042, 19.762], [0.889, 9.017, 23.761], [-0.548, 2.02, 22.232], [8.541, 0.277, 21.744], [-0.445, 4.432, 16.516], [5.585, -0.493, 18.97], [-0.446, 5.376, 20.2], [2.959, 1.613, 16.322], [-0.401, 9.008, 20.084], [2.038, 7.267, 23.338], [3.089, -0.11, 18.658], [8.916, 9.452, 14.838], [4.7, 5.521, 22.228], [5.814, 3.771, 21.938], [7.285, 7.27, 23.33], [1.681, 7.895, 18.16], [4.593, 7.628, 15.892], [3.29, 0.271, 21.75], [3.928, 6.09, 17.429], [6.138, 5.521, 23.754], [3.331, 9.023, 23.708], [0.288, 7.214, 19.452], [3.289, 7.274, 21.751], [3.516, 7.326, 19.257], [7.287, 0.271, 23.328], [0.566, 0.27, 21.946], [-0.547, 9.018, 22.231], [-0.173, 8.322, 15.573], [8.698, 3.853, 19.528], [4.697, 1.554, 20.065], [4.7, 2.02, 22.229], [9.339, 6.933, 18.103], [1.758, 2.057, 20.084], [8.399, 3.407, 17.391], [0.564, 3.771, 21.951], [0.891, 5.518, 23.769], [3.334, 5.521, 23.705], [6.635, 6.332, 17.368], [6.139, 9.021, 23.756], [6.722, 3.228, 19.211], [5.419, 3.416, 17.018], [8.536, 3.776, 21.746], [3.287, 3.774, 21.748], [8.579, 5.52, 23.709], [5.316, 1.929, 14.83], [0.566, 7.265, 21.949], [6.924, 2.002, 17.415], [4.7, 9.021, 22.232], [5.682, 4.804, 18.581], [7.069, -0.373, 13.676], [5.816, 7.272, 21.939], [1.258, 5.583, 16.699], [7.696, 7.086, 18.66], [7.499, 8.2, 15.702], [7.316, 6.474, 15.605], [8.65, 5.43, 15.4], [4.181, 2.775, 15.89], [4.661, 5.765, 19.961], [7.238, 9.228, 11.916], [3.316, 4.258, 15.577], [3.584, -0.027, 16.86], [3.062, 0.969, 19.98], [-0.402, 0.492, 14.834], [5.212, 0.712, 17.401], [1.415, 8.198, 16.306], [2.782, 7.477, 15.444], [6.034, 0.282, 14.931], [2.829, 3.978, 18.216], [0.423, 2.968, 15.726], [4.689, -0.789, 15.38], [1.982, -0.612, 16.298], [7.796, 3.06, 11.717], [5.741, 6.311, 14.889], [7.209, 8.672, 19.083]]}, "run_times": ["melt and quench of 2 cells with the learned potential PET-MAD, 64 runs (167 atoms): 1,915 to 5,042 s each on 4 vCPUs (AMD EPYC, Intel Xeon).", "r²SCAN relaxation, 128 runs (167 atoms): 102 to 1,306 s each on 16 vCPUs (AMD EPYC, Intel Xeon).", "HSE06 single point, 4 runs (167 atoms): 376 to 426 s each on 16 vCPUs (AMD EPYC)."]}